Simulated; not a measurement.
{"formula": "TaNiSe3", "space_group": "P2_1/m", "property": "optical response and colour of a metal", "method": {"name": "r²SCAN+rVV10", "program": "dft", "known_error": "In our tests on 21 metals, its reflectance near 633 nm missed the measured one by 4 percentage points in the median, but by 19 to 28 in copper, TiN and AuAl₂, and in an earlier test by 38 in VN."}, "notes": ["The spectrum is that of independent particles, without local fields or spin–orbit coupling. The free electrons' damping isn't calculated, but taken as 0.1 eV. The transitions between bands are smeared by 0.1 eV, and their lifetimes, which would smooth peaks and dips, are left out.", "A reflectance is a flat surface's at normal incidence, and the colour is that of its mirror reflection in daylight. They and ε are means over polarisations. The film is free-standing and has that mean ε, and the sunlight is AM1.5G. The sphere is far smaller than the wavelength, and a value for a range is a mean over photon energy.", "Local fields would change ε most for light polarised perpendicular to its layers.", "The lowest plasmon is taken as the first energy at which ε₁ rises through zero with an ε₂ under 2, or under 5 if that zero is sharp. The strongest peak of energy loss can lie far higher. Over 8 eV ε₁ often grazes zero, so the plasmon can be many eV wide, and another zero could have counted. Its energy hasn't been tested against measurement."], "structure": {"cell": {"a": 6.042, "b": 3.467, "c": 10.364, "beta": 98.45}, "sites": [["Ni", "2e", 0.1775, 0.25, 0.2588], ["Ta", "2e", 0.5077, 0.25, 0.8093], ["Se", "2e", 0.2637, 0.25, 0.0431], ["Se", "2e", 0.6817, 0.25, 0.6093], ["Se", "2e", 0.7941, 0.25, 0.2701]], "relaxed_in": "r²SCAN+rVV10", "starting_structure": "a calculated one from the Alexandria database"}, "values": {"unscreened_plasma_energy_of_free_electrons_eV": 2.24, "least_unscreened_plasma_energy_over_polarisations_eV": 1.42, "polarisation_of_plasmon_and_onset": "in the direction in which the crystal conducts best", "lowest_plasmon_eV": 20.09, "interband_onset_eV": null, "reflectance_percent": {"450 nm": 33, "550 nm": 37, "633 nm": 41, "650 nm": 41}, "permittivity_at_633_nm": {"ε1": 5.9, "ε2": 13}, "interband_ε2": {"0.5 eV": 34, "0.75 eV": 24, "1 eV": 12, "1.25 eV": 10, "1.5 eV": 9.2, "2 eV": 13, "3 eV": 8.0, "5 eV": 7.2}, "colour_CIELAB": {"L*": 68, "a*": 1, "b*": 6, "C*": 6}, "sunlight_absorbed_by_an_opaque_piece_percent": 60, "daylight_through_a_10_nm_film_percent": 40, "width_of_hyperbolic_range_eV": 0.0, "absorption_of_a_small_sphere_in_water_um2_per_um3": {"400 to 700 nm": 16, "700 to 1350 nm": 7.3}, "mean_interband_ε2_from_800_to_2500_nm": 17}, "ground_state": {"method": "r²SCAN+rVV10", "program": "dft", "energy_above_hull_meV_per_atom": 106, "magnetic_order": "none"}, "notes_on_the_results": {"notes": ["The free electrons' plasma energy is 2.24 eV (3.0 along b, 2.0 at 13° from a and 1.4 at 22° from c). The plasmon is given for light polarised in the direction in which the crystal conducts best. That polarisation's ε₁ first rises through zero at 1.17 eV, but with an ε₂ of 15 that is too damped to count as a plasmon. The lowest zero that is sharp, or has little loss, is the plasmon at 20.09 eV.", "Up to 8 eV, the mean ε₂ of the transitions between bands has a local peak of 13 at 2.0 eV. For light polarised in the direction in which the crystal conducts best, the ε₂ of the transitions between bands is already over 1 at 0.3 eV, the lowest energy that is looked at, so no onset is given. A clear window, in which it stays under 1 just above the plasmon, is looked for only where the plasmon lies under 5 eV.", "At 633 nm, by axis, ε is 1.9 + 11i along b, 7.1 + 11i at 42° from a and 8.8 + 16i at 34° from c. Depending on the polarisation, the reflectance runs from 36 to 46%, a contrast of 10 points.", "The absorption of a small sphere of it in water has no strong, clear peak between 0.5 and 5 eV, but rises to 56 μm² per μm³ by 5 eV. The sphere's plasmon needs ε₁ near −3.5 and a small ε₂.", "From 6.95 eV to 8 eV, the highest that is looked at, ε₁ is negative for one polarisation and positive for another, and that is the widest of several such stretches. But to count as hyperbolic it has to be larger in size than ε₂ in both, and no such range is 0.05 eV wide. Within that stretch it comes nearest at 7.98 eV, where ε is −1.0 + 3.2i along b and 1.5 + 4.7i at 48° from c."]}, "run_times": {"this_property": ["r²SCAN+rVV10 single point with independent-particle optics (10 atoms, 280 k-points, 162 bands, k·p interpolation between the k-points): 98 s on 16 vCPUs (Intel Xeon)."]}}